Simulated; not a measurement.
{"formula": "CaCoN", "space_group": "P4/mmm", "property": "magnetic ordering temperature, exchange couplings and magnons", "method": {"name": "r²SCAN linear response, with a classical Monte Carlo", "program": "The DFT code and UppASD 6.0.2", "known_error": "On insulators it came within a fifth of the measured ordering temperature for 10 of 16 in our first test, but within a quarter for only 3 of 11 in a second, where it gave 0.5 to 5 times the measured one."}, "notes": ["The spins are turned slightly, with all the electrons free to relax, and the energy is mapped on E = −Σ J e·e over pairs of unit vectors, so a positive J favours parallel spins.", "The response is on a k-mesh of 343 points, with 72 empty bands and a smearing of 0.05 eV.", "The Curie–Weiss temperature is much rougher than an ordering temperature, and can have the wrong sign where couplings compete.", "A coupling's neighbours are the number of such pairs that an atom of its first site has, on average.", "With the same couplings, quantum spins S would have mean-field and Curie–Weiss temperatures (S + 1)/S times as large as these classical ones.", "The remaining notes are on the crystal's structure and ground state.", "r²SCAN can choose the wrong magnetic order, or give one to a crystal that really has none."], "caution": "Some of these results are doubtful; see the notes after them.", "values": {"neel_temperature_K": 596, "mean_field_temperature_K": 1350, "curie_weiss_temperature_K": -701, "model_keeps_the_order": true, "magnon_bandwidth_meV": 580, "fastest_magnon_speed_km_per_s": 290, "slowest_magnon_speed_km_per_s": 55, "mean_spins_with_what_they_induce_μB": {"Co": 1.28}, "chief_couplings": [{"pair": "Co–Co", "distance_Å": 3.53, "neighbours": 2, "spins": "opposed", "J_meV": -139.5}, {"pair": "Co–Co", "distance_Å": 3.57, "neighbours": 4, "spins": "opposed", "J_meV": 2.7}, {"pair": "Co–Co", "distance_Å": 5.02, "neighbours": 8, "spins": "parallel", "J_meV": 7.5}, {"pair": "Co–Co", "distance_Å": 7.06, "neighbours": 2, "spins": "parallel", "J_meV": 10.7}]}, "structure": {"cell": {"a": 3.574, "c": 3.528}, "sites": [["Ca", "1a", 0, 0, 0], ["Co", "1d", 0.5, 0.5, 0.5], ["N", "1c", 0.5, 0.5, 0]], "relaxed_in": "r²SCAN", "starting_structure": "a calculated one from the Alexandria database"}, "ground_state": {"method": "r²SCAN", "program": "dft", "energy_above_hull_meV_per_atom": 23, "magnetic_order": "antiferromagnetic"}, "notes_on_the_results": {"notes": ["In this calculation it is an insulator, with a gap of 0.22 eV. That is judged on a k-mesh, between whose points so narrow a gap may close.", "All of one atom's couplings add up to: Co +349 meV. In such a sum each counts as positive where it favours this order. The model fades them out between 7 and 14 Å, and each sum is of the faded ones, though the chief couplings are given whole. In the model, parallel spins lie 265 meV per spin above this order, with the structure held.", "In the model this order is stable against every small turn, so no spiral, canting or other order lies lower.", "The magnons are from linear spin-wave theory without anisotropy. The highest magnons lie above this calculation's gap of about 0.22 eV, though the theory assumes that they lie far below the electrons' own excitations. So their bandwidth may be far too high.", "The remaining notes are on the crystal's structure and ground state.", "The crystal lies 23 meV per atom above another structure of this formula, one built by analogy with a form of CaNiN, in space group P4_2/mmc.", "Calculated moments can open a gap as narrow as this crystal's in one that is really a metal, as r²SCAN's do in TaSe₂, though a real gap may also be wider."]}, "run_times": {"this_property": ["r²SCAN single point (6 atoms, 192 k-points, spin-polarised, light settings): 5 s on 4 vCPUs (AMD EPYC).", "r²SCAN single point with exchange couplings (6 atoms, 7×7×7 k-mesh, spin-polarised): 2.3 min on 4 vCPUs (AMD EPYC).", "UppASD, classical Heisenberg Monte Carlo temperature scan with the model's ground state and spin waves (2 spins and 250 couplings per cell, supercells of some thousands of spins): 24 s on 16 vCPUs (AMD EPYC).", "Together these used 16 vCPU-minutes."]}}